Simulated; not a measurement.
{"material": "Ni(001) on Pd₂Si(10−11) (Fe₂P structure)", "family": "metal films on ceramics with which they would react", "design": {"metal": "Ni(001)", "substrate": "Pd2Si(10-11)"}, "interface": "Ni(001) on Pd₂Si(10−11) (Fe₂P structure)", "metal_structure": "fcc", "model": "A clean film on a clean face, at 0 K. It is strained to a common cell with at least six of its atoms to a layer, and never to a smaller one or a multiple of that, even where the two lattices match, so it usually meets the face at many different sites. The work of adhesion is the work to part them, or twice the metal's surface energy if that is less. The contact angle follows from it by the Young–Dupré equation.", "method": "r²SCAN+rVV10 with PAW at 450 eV, in the DFT code. The learned potential PET-MAD searched for the face's reconstruction and the film's placing, and DFT relaxed the lowest that it found, with the ceramic's lower half held and the film's outer layers rigid. There is no dipole correction. Each material's crystal and surface energy, and an insulator's band edges, were calculated once beforehand, and aren't among this design's timed runs.", "check_against_measurements": {"summary": "This method failed its check. On 45 pairs that would react, changes in the work of adhesion were 1.3 J/m² from those of liquid drops, mostly read at second hand, where 0.45 was allowed and predicting none gives 0.94. Under half of the large changes had the right sign. The drops' works were divided by 0.78, for temperature. A real drop lies on the products of its reaction, while this film lies on the unreacted crystal. The angle was not scored, and the height and any barrier are unchecked.", "properties": {}}, "warnings": ["The pair was screened for reactions by a potential with no spin, which can miss this metal's."], "work_of_adhesion_J_per_m2": 3.37, "work_to_part_J_per_m2": 3.37, "work_to_part_before_sides_relax_J_per_m2": 3.94, "work_to_part_by_PET_MAD_J_per_m2": 3.09, "given_back_as_sides_relax_J_per_m2": {"film": 0.13, "ceramic": 0.44}, "contact_angle_degrees": 81, "metal_surface_energy_J_per_m2": 2.91, "ceramic_surface_energy_mean_of_both_faces_J_per_m2": 1.93, "first_layer_above_highest_ceramic_atom_angstrom": 1.63, "first_layer_to_nearest_ceramic_atom": {"Ni–Pd": {"least_angstrom": 2.42, "mean_angstrom": 2.58, "film_atoms": 14, "film_atoms_near_the_least": 13, "near_means_within_angstrom": 0.35}, "Ni–Si": {"least_angstrom": 2.24, "mean_angstrom": 2.6, "film_atoms": 14, "film_atoms_near_the_least": 10, "near_means_within_angstrom": 0.35}}, "in_the_top_angstrom_of_a_cell_of_the_bare_face": "2 Pd and 2 Si", "area_angstrom2": 85.1, "film_principal_strains": [0.0589, -0.0443], "angle_as_laid_between_film_shortest_in_plane_bond_and_face_shortest_repeat_degrees": 22.2, "k_mesh": [4, 2, 1], "crystals": ["Pd₂Si is indexed in P-62m, with a = 6.460 Å, c = 3.479 Å, as DFT relaxed it. It started from the Crystallography Open Database's entry 9017376, which PET-MAD relaxed first."], "structure_relaxed_by_PET_MAD": {"cell_angstrom": [[-4.493, 5.801, 0.0], [-10.181, -5.801, 0.0], [0.0, 0.0, 25.87]], "elements": ["Pd", "Pd", "Pd", "Pd", "Pd", "Pd", "Si", "Si", "Pd", "Pd", "Si", "Si", "Si", "Si", "Pd", "Pd", "Pd", "Pd", "Pd", "Pd", "Pd", "Pd", "Pd", "Pd", "Si", "Si", "Pd", "Pd", "Si", "Si", "Si", "Si", "Pd", "Pd", "Pd", "Pd", "Pd", "Pd", "Pd", "Pd", "Pd", "Pd", "Si", "Si", "Pd", "Pd", "Si", "Si", "Si", "Si", "Pd", "Pd", "Pd", "Pd", "Ni", "Ni", "Ni", "Ni", "Ni", "Ni", "Ni", "Ni", "Ni", "Ni", "Ni", "Ni", "Ni", "Ni", "Ni", "Ni", "Ni", "Ni", "Ni", "Ni", "Ni", "Ni", "Ni", "Ni", "Ni", "Ni", "Ni", "Ni", "Ni", "Ni", "Ni", "Ni", "Ni", "Ni", "Ni", "Ni", "Ni", "Ni", "Ni", "Ni", "Ni", "Ni", "Ni", "Ni", "Ni", "Ni", "Ni", "Ni", "Ni", "Ni", "Ni", "Ni", "Ni", "Ni", "Ni", "Ni"], "positions_angstrom": [[-10.584, -0.358, 5.5], [-3.247, -0.358, 5.5], [-5.583, 1.277, 5.825], [-8.427, -4.524, 5.825], [-11.185, -4.386, 6.166], [-8.341, 1.415, 6.166], [-9.874, -2.426, 6.376], [-7.03, 3.374, 6.376], [-12.352, -1.913, 6.878], [-5.015, -1.913, 6.878], [-3.288, 1.673, 6.707], [-10.625, 1.673, 6.707], [-14.265, -0.186, 7.255], [-6.928, -0.186, 7.255], [-4.877, 3.381, 7.457], [-7.721, -2.42, 7.457], [-9.458, -0.333, 8.05], [-2.121, -0.333, 8.05], [-4.834, 0.491, 8.306], [-12.172, 0.491, 8.306], [-10.018, -3.676, 8.591], [-7.174, 2.124, 8.591], [-2.618, 2.236, 9.062], [-9.955, 2.236, 9.062], [-11.46, -1.576, 9.264], [-4.123, -1.576, 9.264], [-3.954, 4.666, 9.67], [-6.714, -1.151, 9.819], [-4.984, 2.451, 9.818], [-7.8, -3.341, 9.844], [-1.347, 0.51, 10.262], [-8.667, 0.536, 10.285], [-9.467, -1.722, 10.6], [-6.658, 4.076, 10.689], [-3.846, 0.537, 10.92], [-11.076, 0.567, 10.967], [-6.616, 1.322, 11.123], [-9.388, -4.62, 11.103], [-11.729, -3.338, 11.798], [-9.124, 2.458, 11.844], [-4.228, 3.14, 12.182], [-7.473, -2.929, 12.398], [-12.634, -1.138, 11.593], [-5.921, -1.061, 12.14], [-8.078, -0.239, 12.848], [-1.026, -0.112, 12.892], [-9.814, -3.464, 13.337], [-6.38, 3.238, 13.221], [-3.081, 1.203, 13.34], [-10.38, 1.472, 13.605], [-10.604, -1.128, 13.14], [-3.714, -1.14, 13.077], [-5.515, 0.936, 13.454], [-8.436, -5.59, 13.407], [-21.767, -5.074, 15.352], [-24.267, -4.58, 15.303], [-19.18, -2.971, 14.956], [-21.604, -2.644, 15.035], [-24.007, -2.154, 15.126], [-22.074, -7.571, 15.194], [-14.294, -1.279, 15.079], [-16.712, -0.985, 15.123], [-19.112, -0.463, 15.332], [-21.549, -0.192, 15.213], [-19.39, -5.493, 15.139], [-16.409, 1.562, 15.067], [-18.782, 2.107, 15.167], [-16.82, -3.432, 15.238], [-20.691, -6.536, 16.911], [-23.167, -6.131, 16.918], [-18.125, -4.468, 16.9], [-20.464, -3.988, 16.9], [-22.907, -3.582, 16.919], [-25.373, -3.179, 16.908], [-13.099, -2.776, 16.924], [-15.51, -2.344, 16.899], [-17.964, -1.976, 16.902], [-20.395, -1.584, 16.893], [-22.783, -1.146, 16.924], [-15.39, 0.096, 16.894], [-17.742, 0.563, 16.904], [-20.192, 0.961, 16.909], [-21.825, -5.063, 18.637], [-24.243, -4.649, 18.637], [-19.237, -2.991, 18.637], [-21.655, -2.577, 18.637], [-24.072, -2.163, 18.637], [-21.996, -7.549, 18.637], [-14.232, -1.334, 18.637], [-16.649, -0.92, 18.637], [-19.067, -0.505, 18.637], [-21.484, -0.091, 18.637], [-19.408, -5.477, 18.637], [-16.479, 1.566, 18.637], [-18.896, 1.98, 18.637], [-16.82, -3.406, 18.637], [-20.702, -6.513, 20.37], [-23.119, -6.099, 20.37], [-18.114, -4.442, 20.37], [-20.531, -4.027, 20.37], [-22.949, -3.613, 20.37], [-25.366, -3.199, 20.37], [-13.109, -2.784, 20.37], [-15.526, -2.37, 20.37], [-17.943, -1.956, 20.37], [-20.361, -1.541, 20.37], [-22.778, -1.127, 20.37], [-15.355, 0.116, 20.37], [-17.773, 0.53, 20.37], [-20.19, 0.945, 20.37]]}, "structure_relaxed_by_DFT": {"cell_angstrom": [[-4.493, 5.801, 0.0], [-10.181, -5.801, 0.0], [0.0, 0.0, 25.87]], "elements": ["Pd", "Pd", "Pd", "Pd", "Pd", "Pd", "Si", "Si", "Pd", "Pd", "Si", "Si", "Si", "Si", "Pd", "Pd", "Pd", "Pd", "Pd", "Pd", "Pd", "Pd", "Pd", "Pd", "Si", "Si", "Pd", "Pd", "Si", "Si", "Si", "Si", "Pd", "Pd", "Pd", "Pd", "Pd", "Pd", "Pd", "Pd", "Pd", "Pd", "Si", "Si", "Pd", "Pd", "Si", "Si", "Si", "Si", "Pd", "Pd", "Pd", "Pd", "Ni", "Ni", "Ni", "Ni", "Ni", "Ni", "Ni", "Ni", "Ni", "Ni", "Ni", "Ni", "Ni", "Ni", "Ni", "Ni", "Ni", "Ni", "Ni", "Ni", "Ni", "Ni", "Ni", "Ni", "Ni", "Ni", "Ni", "Ni", "Ni", "Ni", "Ni", "Ni", "Ni", "Ni", "Ni", "Ni", "Ni", "Ni", "Ni", "Ni", "Ni", "Ni", "Ni", "Ni", "Ni", "Ni", "Ni", "Ni", "Ni", "Ni", "Ni", "Ni", "Ni", "Ni", "Ni", "Ni"], "positions_angstrom": [[-10.584, -0.358, 5.5], [-3.247, -0.358, 5.5], [-5.583, 1.277, 5.825], [-8.427, -4.524, 5.825], [-11.185, -4.386, 6.166], [-8.341, 1.415, 6.166], [-9.874, -2.426, 6.376], [-7.03, 3.374, 6.376], [-12.352, -1.913, 6.878], [-5.015, -1.913, 6.878], [-3.288, 1.673, 6.707], [-10.625, 1.673, 6.707], [-14.265, -0.186, 7.255], [-6.928, -0.186, 7.255], [-4.877, 3.381, 7.457], [-7.721, -2.42, 7.457], [-9.458, -0.333, 8.05], [-2.121, -0.333, 8.05], [-4.834, 0.491, 8.306], [-12.172, 0.491, 8.306], [-10.018, -3.676, 8.591], [-7.174, 2.124, 8.591], [-2.618, 2.236, 9.062], [-9.955, 2.236, 9.062], [-11.46, -1.576, 9.264], [-4.123, -1.576, 9.264], [-3.97, 4.688, 9.66], [-6.736, -1.142, 9.784], [-4.996, 2.46, 9.776], [-7.81, -3.337, 9.805], [-1.332, 0.525, 10.248], [-8.648, 0.545, 10.252], [-9.451, -1.704, 10.576], [-6.651, 4.091, 10.662], [-3.853, 0.533, 10.909], [-11.06, 0.569, 10.972], [-6.59, 1.314, 11.112], [-9.361, -4.61, 11.106], [-11.709, -3.343, 11.794], [-9.068, 2.473, 11.811], [-4.226, 3.129, 12.112], [-7.412, -2.888, 12.314], [-12.619, -1.158, 11.548], [-5.861, -1.021, 12.068], [-8.034, -0.24, 12.845], [-1.004, -0.132, 12.894], [-9.734, -3.459, 13.254], [-6.382, 3.217, 13.131], [-3.061, 1.214, 13.29], [-10.383, 1.444, 13.505], [-10.56, -1.129, 13.111], [-3.681, -1.13, 13.058], [-5.494, 0.945, 13.447], [-8.419, -5.63, 13.381], [-21.755, -5.064, 15.315], [-24.261, -4.576, 15.251], [-19.193, -2.979, 14.92], [-21.609, -2.651, 15.011], [-24.003, -2.169, 15.104], [-22.064, -7.559, 15.152], [-14.283, -1.272, 15.078], [-16.705, -0.986, 15.116], [-19.108, -0.478, 15.294], [-21.538, -0.173, 15.196], [-19.394, -5.487, 15.112], [-16.4, 1.553, 15.054], [-18.78, 2.1, 15.157], [-16.828, -3.416, 15.19], [-20.691, -6.526, 16.867], [-23.153, -6.12, 16.878], [-18.119, -4.462, 16.868], [-20.463, -3.976, 16.862], [-22.911, -3.58, 16.875], [-25.37, -3.166, 16.867], [-13.093, -2.768, 16.895], [-15.513, -2.344, 16.861], [-17.963, -1.981, 16.858], [-20.393, -1.565, 16.861], [-22.789, -1.141, 16.893], [-15.379, 0.111, 16.865], [-17.75, 0.562, 16.868], [-20.192, 0.962, 16.86], [-21.824, -5.057, 18.619], [-24.241, -4.642, 18.619], [-19.236, -2.985, 18.619], [-21.653, -2.571, 18.619], [-24.07, -2.156, 18.619], [-21.994, -7.542, 18.619], [-14.23, -1.328, 18.619], [-16.648, -0.913, 18.619], [-19.065, -0.499, 18.619], [-21.482, -0.085, 18.619], [-19.406, -5.471, 18.619], [-16.477, 1.573, 18.619], [-18.894, 1.987, 18.619], [-16.818, -3.399, 18.619], [-20.7, -6.507, 20.352], [-23.118, -6.092, 20.352], [-18.112, -4.435, 20.352], [-20.53, -4.021, 20.352], [-22.947, -3.606, 20.352], [-25.364, -3.192, 20.352], [-13.107, -2.778, 20.352], [-15.524, -2.364, 20.352], [-17.942, -1.949, 20.352], [-20.359, -1.535, 20.352], [-22.776, -1.121, 20.352], [-15.354, 0.122, 20.352], [-17.771, 0.537, 20.352], [-20.188, 0.951, 20.352]]}, "notes_on_the_results": {"warnings": ["By PET-MAD's energies of known phases, these two would react, by 0.06 eV an atom. This is their contact before any new phase has grown."]}, "run_times": ["search of a film's placings with PET-MAD (110 atoms): 72 s on 16 vCPUs (Intel Xeon).", "r²SCAN+rVV10 relaxation of a slab (110 atoms): 429 s on 60 vCPUs (Intel Xeon).", "r²SCAN+rVV10 relaxation of a slab, 4 runs (54 to 56 atoms): 62 to 765 s each on 16 vCPUs (AMD EPYC, Intel Xeon)."]}